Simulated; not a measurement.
{"formula": "MgV4O10", "space_group": "Pmm2", "property": "electric field gradients and quadrupole couplings", "method": {"name": "r²SCAN+U (U = 1 eV on V)", "program": "dft", "known_error": "In our tests on 74 crystals, none a known magnet or with a U, 83 quadrupole couplings lay typically 10% from the measured ones, but small ones can be far off, and in four salts with nearly degenerate d orbitals Fe's Mössbauer splittings were mostly 1.6 to 3 times too large."}, "notes": ["The gradients are for atoms at rest. Vzz is the tensor's principal value of largest size. A coupling is the size of eQVzz/h, for the isotope's tabulated quadrupole moment Q (Stone, IAEA, INDC(NDS)-0833, 2021). A site's number counts its element's sites in the structure's order.", "The gradients are those of the magnetic state, whose order, uneven filling of the orbitals or slight distortion can give a site a gradient or an asymmetry that the structure's symmetry forbids. Where it makes a site's atoms differ, the largest is given. An NQR line leaves out the hyperfine field of that order, which would split it.", "The remaining notes are on the crystal's structure and ground state.", "r²SCAN+U can choose the wrong magnetic order, or give one to a crystal that really has none.", "A U can give moments to a compound with one d electron that really has none, as it does the metal SrVO₃, and VO₂, whose ions really pair."], "caution": "Some of these results are doubtful; see the notes after them.", "structure": {"cell": {"a": 3.497, "b": 11.318, "c": 4.671}, "sites": [["Mg", "1a", 0, 0, 0], ["V", "2g", 0, 0.3481, 0.1614], ["V", "2h", 0.5, 0.1529, 0.4155], ["O", "1b", 0, 0.5, 0.2568], ["O", "1c", 0.5, 0, 0.2438], ["O", "2g", 0, 0.1726, 0.2543], ["O", "2g", 0, 0.3461, 0.8241], ["O", "2h", 0.5, 0.1201, 0.7577], ["O", "2h", 0.5, 0.3211, 0.2888]], "relaxed_in": "r²SCAN+U (U = 1 eV on V)", "starting_structure": "a calculated one from the Alexandria database"}, "values": {"sites": {"Mg": {"Vzz_1e21_V_per_m2": -1.85, "asymmetry": 0.1, "isotope": "25Mg", "quadrupole_coupling_size_MHz": 8.91, "highest_NQR_line_MHz": 2.67}, "V1": {"Vzz_1e21_V_per_m2": -1.65, "asymmetry": 0.53, "Vzz_axis": "at 45° to its shortest bond (to O)", "isotope": "51V", "quadrupole_coupling_size_MHz": 2.07, "highest_NQR_line_MHz": 0.431}, "V2": {"Vzz_1e21_V_per_m2": 7.56, "asymmetry": 0.06, "Vzz_axis": "along c", "isotope": "51V", "quadrupole_coupling_size_MHz": 9.5, "highest_NQR_line_MHz": 2.04}, "O1": {"Vzz_1e21_V_per_m2": -5.57, "asymmetry": 0.29, "isotope": "17O", "quadrupole_coupling_size_MHz": 3.45, "highest_NQR_line_MHz": 1.02}, "O2": {"Vzz_1e21_V_per_m2": 4.41, "asymmetry": 0.64, "isotope": "17O", "quadrupole_coupling_size_MHz": 2.73, "highest_NQR_line_MHz": 0.767}, "O3": {"Vzz_1e21_V_per_m2": -2.4, "asymmetry": 0.59, "isotope": "17O", "quadrupole_coupling_size_MHz": 1.49, "highest_NQR_line_MHz": 0.421}, "O4": {"Vzz_1e21_V_per_m2": -0.9, "asymmetry": 0.19, "isotope": "17O", "quadrupole_coupling_size_MHz": 0.56, "highest_NQR_line_MHz": 0.167}, "O5": {"Vzz_1e21_V_per_m2": 1.3, "asymmetry": 0.97, "isotope": "17O", "quadrupole_coupling_size_MHz": 0.805, "highest_NQR_line_MHz": 0.214}, "O6": {"Vzz_1e21_V_per_m2": 4.2, "asymmetry": 0.87, "isotope": "17O", "quadrupole_coupling_size_MHz": 2.6, "highest_NQR_line_MHz": 0.702}}}, "ground_state": {"method": "r²SCAN+U", "program": "dft", "energy_above_hull_meV_per_atom": 87, "magnetic_order": "antiferromagnetic"}, "notes_on_the_results": {"notes": ["By Löwdin's projections, V1's d orbitals hold 3.18 electrons, and dxy + dx²−y² − (dxz + dyz)/2 − dz² is −0.12, with z along the axis of Vzz; V2's d orbitals hold 3.26 electrons, and dxy + dx²−y² − (dxz + dyz)/2 − dz² is +0.37, with z along the axis of Vzz. These counts move charge from anions to cations, so they compare only between sites with like neighbours, and to about 0.03 electron. A positive imbalance makes Vzz more positive, but uneven p orbitals, which aren't counted, often outweigh it.", "Where the asymmetry is near 1, Vzz's sign and axis say little.", "The remaining notes are on the crystal's structure and ground state.", "Another structure of this formula, one from the Materials Project in space group P-1, lies 67 meV per atom below the crystal.", "The electrons with a U may settle in several states, and this is the lowest that a search found in this cell."]}, "run_times": {"this_property": ["r²SCAN+U single point with electric field gradients (30 atoms, 96 k-points, spin-polarised): 29 s on 16 vCPUs (AMD EPYC).", "r²SCAN+U single point (30 atoms, 96 k-points, spin-polarised): 44 s on 16 vCPUs (AMD EPYC).", "Together these used 19 vCPU-minutes."]}}